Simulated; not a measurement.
{"molecule": "NEtMe2", "what": "How ethyldimethylamine ionises, takes up an electron and breaks into ions, in the gas", "formula": "C4H11N", "smiles": "CCN(C)C", "about": "Each species is calculated as one molecule in vacuum, in its lowest form found. Molecules are chosen to fill series, and some have never been made.", "series": ["The ions of alkylamines, in the gas", "Ions by the loss of CH3 from alkylamines, in the gas", "Ions by the loss of C2H5 from alkylamines, in the gas", "Ions by the loss of H from alkylamines, in the gas"], "method": {"program": "PySCF 2.15.1, with density fitting. Our own code converges most of its orbitals, by direct minimisation, moves the atoms, and does some of its sums in a faster order.", "structures": "Relaxed in ωB97X-D3(BJ) and def2-TZVP (def2-SVP on C and H past 12 atoms), with core potentials beyond Kr, and with diffuse s and p functions for an anion. Differences of its forces gave the harmonic vibrations. Hirshfeld's charges and spins rest on spherical, spin-restricted Hartree–Fock atoms in their ground configurations, with fractional fillings.", "search": "A neutral's shapes, conformers and spins were searched with the learned potential OrbMol-v2, and then with DFT. Each ion was relaxed in its likely spins, first in def2-SVP, from the neutral's structure, from forms that the potential proposed and, with up to 8 atoms, from stretched and bent ones. NMe2⁺ also started with a hydrogen moved on to the radical's N, O or S. An ion is given in the lowest form that any start reached, even if its bonds changed. Other isomers weren't searched for, and may lie lower.", "energies": "Differences of single points on those structures, with all electrons and scalar relativity (X2C), in x2c-TZVPPall with diffuse s, p and d functions (on H, x2c-TZVPall with a diffuse s). Each electronic state is the lowest found in ωB97X-D3(BJ), and the other methods start from it. Open shells are unrestricted, and so is a singlet where that was found to lower it. The main method is ωB97M-V, whose VV10 term is added after convergence, and B2GP-PLYP is a double hybrid. Each species has the spin that is lowest in ωB97M-V, unless all three other functionals put another lower. PBE0, and r²SCAN more so, tend to spread a hole or an extra electron too widely, which makes such ions too stable. An anion counts only if it holds its electron, in ωB97M-V and at its own structure, since the energy of one that doesn't depends on the basis.", "CCSD(T)": "On BHandHLYP's determinant of the same state, in x2c-QZVPPall with diffuse s to f functions (on H, x2c-TZVPPall with diffuse s and p). The empty orbitals are cut to the natural ones with fillings over about 10⁻⁴, and MP2 adds the rest. The valence is correlated, with the outer core of groups 1 to 12 and the filled d shell of groups 13 and 14. It isn't extrapolated to a complete basis.", "shared_terms": "Every method's value includes the same spin–orbit shift, from two-component X2C with Boettger's screening, in a split-valence basis, with 30% exact and 70% non-collinear Slater exchange, whose spin part is scaled where a transition metal's spin would otherwise change. In tests that scaling itself lowered a state by up to 0.14 eV (2% of an ionisation energy), and which states had it isn't recorded. The shift can also miss much of a degenerate level's lowering, which matters most in small radicals of heavy metals. Adiabatic values and thresholds are for 0 K, with the same unscaled zero-point energies. Vertical ones have none. An affinity is positive where the anion lies below the neutral.", "neutrals_whose_search_was_refined_in_PBE0-D3(BJ)_in_dft": ["NEtMe2", "CH3", "NMe2", "C2H5", "NEtMe"]}, "checks_against_measurements": ["On 58 measured vertical ionisation energies of main-group molecules (all closed-shell, and mostly halides, hydrides and organics), ωB97M-V is off by a mean of 0.14 eV (1.3%), which passes the limit of 3% that was set beforehand, as do its trends. Its mean signed error is -0.7%, and its largest is 0.64 eV. Its differences between related molecules are 8% off, and 123 of the 123 that are clearly not zero have the right sign. The other methods' mean errors are PBE0-D3(BJ) 2.6% on 58, r²SCAN-D4 3.9% on 58, B2GP-PLYP-D3(BJ) 1.5% on 58, CCSD(T) 0.8% on 57.", "On 34 measured adiabatic ionisation energies of main-group molecules (mostly small hydrides, halides and alkyls, and none of Ga, In, Sn or Zn), ωB97M-V is off by a mean of 0.16 eV (1.6%), which passes the limit of 3% that was set beforehand, as do its trends. Its mean signed error is -1.5%, and its largest is 0.49 eV. Its differences between related molecules are 6% off, and 62 of the 63 that are clearly not zero have the right sign. The other methods' mean errors are PBE0-D3(BJ) 2.0% on 52, r²SCAN-D4 2.6% on 52, B2GP-PLYP-D3(BJ) 1.4% on 52, CCSD(T) 0.7% on 52. Cases that ωB97M-V was probably fitted to don't count for it.", "On 16 measured thresholds of dissociative ionisation (of halomethanes, three hydrides and three carbonyls), ωB97M-V is off by a mean of 0.25 eV (2.1%), which passes the limit of 3% that was set beforehand, as do its trends. Its mean signed error is -2.1%, and its largest is 0.86 eV. Its differences between related molecules are 8% off, and 20 of the 21 that are clearly not zero have the right sign. The other methods' mean errors are PBE0-D3(BJ) 0.8% on 16, r²SCAN-D4 2.1% on 16, B2GP-PLYP-D3(BJ) 4.0% on 16, CCSD(T) 1.0% on 14.", "Vertical affinities and the other thresholds have no check of their own."], "check_of_the_search": "120 of these molecules, of up to 25 atoms, were drawn at random and calculated again from other starts, with twice the search. Of 63 main-group ones, 59 kept their ionisation energies and adiabatic affinity within 0.05 eV (about 0.5% of an ionisation energy), and in 1 a value changed by over 0.2 eV or only one search found the ion. Of 57 with a transition metal, 54 kept their ionisation energies and adiabatic affinity within 0.05 eV (about 0.5% of an ionisation energy), and in none a value changed by over 0.2 eV or only one search found the ion.", "check_in_a_second_code": "Psi4 1.11 repeated ωB97M-V's single points for 56 small molecules drawn at random, from its own first guess and with no search for the electronic state. Of 99 adiabatic ionisation energies and affinities, 88 agree within 0.02 eV (about 0.2% of an ionisation energy, or 1% of an affinity), and 9 differ by over 0.1 eV. In 8 of those Psi4's total energies are the higher, as they would be if it stopped in a higher state. The median difference is 0.3 meV. ", "ionisation": {"vertical_ionisation_energy": {"eV": {"ωB97M-V": 8.35, "PBE0-D3(BJ)": 8.18, "r²SCAN-D4": 8.09, "B2GP-PLYP-D3(BJ)": 8.33, "CCSD(T)": 8.43}, "agreement": "They agree on its sign, and span 0.34 eV (4% of ωB97M-V's).", "of_which_eV": {"spin–orbit": 0.0}}, "adiabatic_ionisation_energy": {"eV": {"ωB97M-V": 7.6, "PBE0-D3(BJ)": 7.43, "r²SCAN-D4": 7.33, "B2GP-PLYP-D3(BJ)": 7.57, "CCSD(T)": 7.69}, "agreement": "They agree on its sign, and span 0.36 eV (5% of ωB97M-V's).", "of_which_eV": {"zero-point": -0.03, "spin–orbit": 0.0}}, "the_ion's_relaxation_from_the_neutral's_structure_in_ωB97M-V_eV": -0.72, "the_orbital_that_is_emptied_in_ωB97M-V": {"percent_on": {"N 2p": 67, "H 1s": 23, "C 2p": 5, "N 2s": 4}, "rms_radius_Å": 1.5, "without_that_electron_it_is_a": "doublet"}}, "attachment": {"notes": ["At the neutral's structure, NEtMe2⁻ isn't bound in these calculations, so no vertical affinity is given.", "No form of NEtMe2⁻ was found that holds its electron and lies less than 1 eV above NEtMe2, in ωB97X-D3(BJ) and without zero-point energy."]}, "breaking": {"a_threshold_is": "The least energy that an electron has to bring, for two parts at rest in their lowest forms. An ion can appear later than that, since no barrier or rate of breaking is calculated, and attachment happens only at the molecule's resonances, which aren't calculated either. A negative threshold means that the step gives out energy. To break a bond into neutrals or an ion pair, an electron usually has to excite the molecule first, which can take several eV more than the energy given. Only the breaks that are listed were calculated, and another, such as one within a ligand or the loss of H2 or HX, may need less.", "breaks": [{"parts": [{"species": "CH2NMe2", "name": "dimethylaminomethyl radical", "spins": {"CH2NMe2": "doublet", "CH2NMe2⁺": "singlet", "CH2NMe2⁻": "singlet"}, "in_ωB97M-V_eV": {"adiabatic ionisation energy": 5.52, "adiabatic electron affinity": -0.33}}, {"species": "CH3", "name": "methyl radical", "spins": {"CH3": "doublet", "CH3⁺": "singlet", "CH3⁻": "singlet"}, "in_ωB97M-V_eV": {"adiabatic ionisation energy": 9.74, "adiabatic electron affinity": 0.05}}], "thresholds": [{"bond dissociation energy at 0 K": "NEtMe2 → CH2NMe2 + CH3", "eV": {"ωB97M-V": 3.4, "PBE0-D3(BJ)": 3.29, "r²SCAN-D4": 3.06, "B2GP-PLYP-D3(BJ)": 3.29, "CCSD(T)": 3.43}, "agreement": "They agree on its sign, and span 0.37 eV (11% of ωB97M-V's).", "of_which_eV": {"zero-point": -0.34, "spin–orbit": 0.0}}, {"dissociative ionisation": "e⁻ + NEtMe2 → CH2NMe2⁺ + CH3 + 2 e⁻", "eV": {"ωB97M-V": 8.91, "PBE0-D3(BJ)": 8.91, "r²SCAN-D4": 8.73, "B2GP-PLYP-D3(BJ)": 8.77, "CCSD(T)": 8.88}, "agreement": "They agree on its sign, and span 0.18 eV (2% of ωB97M-V's).", "of_which_eV": {"zero-point": -0.23, "spin–orbit": 0.0}, "dissociation_energy_of_NEtMe2⁺_into_these_in_ωB97M-V_eV": 1.31}, {"dissociative ionisation": "e⁻ + NEtMe2 → CH2NMe2 + CH3⁺ + 2 e⁻", "eV": {"ωB97M-V": 13.13, "PBE0-D3(BJ)": 13.28, "r²SCAN-D4": 13.21, "B2GP-PLYP-D3(BJ)": 13.07, "CCSD(T)": 13.24}, "agreement": "They agree on its sign, and span 0.21 eV (2% of ωB97M-V's).", "of_which_eV": {"zero-point": -0.3, "spin–orbit": 0.0}, "dissociation_energy_of_NEtMe2⁺_into_these_in_ωB97M-V_eV": 5.53}, {"dissociative attachment": "e⁻ + NEtMe2 → CH2NMe2⁻ + CH3", "eV": {"ωB97M-V": 3.73, "PBE0-D3(BJ)": 3.74, "r²SCAN-D4": 3.46, "B2GP-PLYP-D3(BJ)": 3.67, "CCSD(T)": 3.64}, "agreement": "They agree on its sign, and span 0.28 eV (8% of ωB97M-V's).", "of_which_eV": {"zero-point": -0.41, "spin–orbit": 0.0}}, {"dissociative attachment": "e⁻ + NEtMe2 → CH2NMe2 + CH3⁻", "eV": {"ωB97M-V": 3.34, "PBE0-D3(BJ)": 3.36, "r²SCAN-D4": 3.19, "B2GP-PLYP-D3(BJ)": 3.34, "CCSD(T)": 3.37}, "agreement": "They agree on its sign, and span 0.18 eV (5% of ωB97M-V's).", "of_which_eV": {"zero-point": -0.37, "spin–orbit": 0.0}}, {"ion pair": "e⁻ + NEtMe2 → CH2NMe2⁺ + CH3⁻ + e⁻", "eV": {"ωB97M-V": 8.86, "PBE0-D3(BJ)": 8.99, "r²SCAN-D4": 8.86, "B2GP-PLYP-D3(BJ)": 8.82, "CCSD(T)": 8.83}, "agreement": "They agree on its sign, and span 0.17 eV (2% of ωB97M-V's).", "of_which_eV": {"zero-point": -0.26, "spin–orbit": 0.0}}]}, {"parts": [{"species": "NMe2", "name": "dimethylaminyl radical", "spins": {"NMe2": "doublet", "NMe2⁺": "singlet", "NMe2⁻": "singlet"}, "in_ωB97M-V_eV": {"adiabatic ionisation energy, to NMe2⁺ (rearranged)": 5.76, "adiabatic electron affinity": 0.47}, "notes": ["NMe2⁺ has 1 stretched or broken C–H bond (1.97 Å) and 1 new N–H contact at a bonding distance (1.02 Å).", "In the search's def2-SVP, the lowest form with the neutral's bonds is a triplet 3.2 eV higher, which may not be a minimum."]}, {"species": "C2H5", "name": "ethyl radical", "spins": {"C2H5": "doublet", "C2H5⁺": "singlet", "C2H5⁻": "singlet"}, "in_ωB97M-V_eV": {"adiabatic ionisation energy": 7.99, "adiabatic electron affinity": -0.24}}], "thresholds": [{"bond dissociation energy at 0 K": "NEtMe2 → NMe2 + C2H5", "eV": {"ωB97M-V": 3.25, "PBE0-D3(BJ)": 3.1, "r²SCAN-D4": 2.85, "B2GP-PLYP-D3(BJ)": 3.18, "CCSD(T)": 3.31}, "agreement": "They agree on its sign, and span 0.46 eV (14% of ωB97M-V's).", "of_which_eV": {"zero-point": -0.34, "spin–orbit": 0.0}}, {"dissociative ionisation": "e⁻ + NEtMe2 → NMe2⁺ (rearranged) + C2H5 + 2 e⁻", "eV": {"ωB97M-V": 9.01, "PBE0-D3(BJ)": 8.99, "r²SCAN-D4": 8.84, "B2GP-PLYP-D3(BJ)": 8.91, "CCSD(T)": 9.04}, "agreement": "They agree on its sign, and span 0.20 eV (2% of ωB97M-V's).", "of_which_eV": {"zero-point": -0.19, "spin–orbit": 0.0}, "dissociation_energy_of_NEtMe2⁺_into_these_in_ωB97M-V_eV": 1.41}, {"dissociative ionisation": "e⁻ + NEtMe2 → NMe2 + C2H5⁺ + 2 e⁻", "eV": {"ωB97M-V": 11.25, "PBE0-D3(BJ)": 11.27, "r²SCAN-D4": 11.13, "B2GP-PLYP-D3(BJ)": 11.27, "CCSD(T)": 11.4}, "agreement": "They agree on its sign, and span 0.27 eV (2% of ωB97M-V's).", "of_which_eV": {"zero-point": -0.3, "spin–orbit": 0.0}, "dissociation_energy_of_NEtMe2⁺_into_these_in_ωB97M-V_eV": 3.65}, {"dissociative attachment": "e⁻ + NEtMe2 → NMe2⁻ + C2H5", "eV": {"ωB97M-V": 2.79, "PBE0-D3(BJ)": 2.7, "r²SCAN-D4": 2.45, "B2GP-PLYP-D3(BJ)": 2.72, "CCSD(T)": 2.8}, "agreement": "They agree on its sign, and span 0.35 eV (13% of ωB97M-V's).", "of_which_eV": {"zero-point": -0.41, "spin–orbit": 0.0}}, {"dissociative attachment": "e⁻ + NEtMe2 → NMe2 + C2H5⁻", "eV": {"ωB97M-V": 3.5, "PBE0-D3(BJ)": 3.49, "r²SCAN-D4": 3.29, "B2GP-PLYP-D3(BJ)": 3.52, "CCSD(T)": 3.53}, "agreement": "They agree on its sign, and span 0.24 eV (7% of ωB97M-V's).", "of_which_eV": {"zero-point": -0.37, "spin–orbit": 0.0}}, {"ion pair": "e⁻ + NEtMe2 → NMe2⁺ (rearranged) + C2H5⁻ + e⁻", "eV": {"ωB97M-V": 9.25, "PBE0-D3(BJ)": 9.38, "r²SCAN-D4": 9.28, "B2GP-PLYP-D3(BJ)": 9.25, "CCSD(T)": 9.27}, "agreement": "They agree on its sign, and span 0.13 eV (1% of ωB97M-V's).", "of_which_eV": {"zero-point": -0.23, "spin–orbit": 0.0}}]}, {"parts": [{"species": "(CH3)2NCHCH3", "spins": {"(CH3)2NCHCH3": "doublet", "(CH3)2NCHCH3⁺": "singlet", "(CH3)2NCHCH3⁻": "singlet"}, "in_ωB97M-V_eV": {"adiabatic ionisation energy": 5.09, "adiabatic electron affinity": -0.35}}, {"species": "H", "name": "hydrogen atom", "spins": {"H": "doublet", "H⁺": "singlet", "H⁻": "singlet"}, "in_ωB97M-V_eV": {"adiabatic ionisation energy": 13.45, "adiabatic electron affinity": 0.76}}], "thresholds": [{"bond dissociation energy at 0 K": "NEtMe2 → (CH3)2NCHCH3 + H", "eV": {"ωB97M-V": 3.84, "PBE0-D3(BJ)": 3.68, "r²SCAN-D4": 3.64, "B2GP-PLYP-D3(BJ)": 3.78, "CCSD(T)": 3.9}, "agreement": "They agree on its sign, and span 0.26 eV (7% of ωB97M-V's).", "of_which_eV": {"zero-point": -0.38, "spin–orbit": 0.0}}, {"dissociative ionisation": "e⁻ + NEtMe2 → (CH3)2NCHCH3⁺ + H + 2 e⁻", "eV": {"ωB97M-V": 8.94, "PBE0-D3(BJ)": 8.85, "r²SCAN-D4": 8.87, "B2GP-PLYP-D3(BJ)": 8.84, "CCSD(T)": 8.98}, "agreement": "They agree on its sign, and span 0.14 eV (2% of ωB97M-V's).", "of_which_eV": {"zero-point": -0.28, "spin–orbit": 0.0}, "dissociation_energy_of_NEtMe2⁺_into_these_in_ωB97M-V_eV": 1.34}, {"dissociative ionisation": "e⁻ + NEtMe2 → (CH3)2NCHCH3 + H⁺ + 2 e⁻", "eV": {"ωB97M-V": 17.29, "PBE0-D3(BJ)": 17.31, "r²SCAN-D4": 17.24, "B2GP-PLYP-D3(BJ)": 17.36, "CCSD(T)": 17.5}, "agreement": "They agree on its sign, and span 0.26 eV (2% of ωB97M-V's).", "of_which_eV": {"zero-point": -0.38, "spin–orbit": 0.0}, "dissociation_energy_of_NEtMe2⁺_into_these_in_ωB97M-V_eV": 9.69}, {"dissociative attachment": "e⁻ + NEtMe2 → (CH3)2NCHCH3⁻ + H", "eV": {"ωB97M-V": 4.19, "PBE0-D3(BJ)": 4.16, "r²SCAN-D4": 4.07, "B2GP-PLYP-D3(BJ)": 4.16, "CCSD(T)": 4.12}, "agreement": "They agree on its sign, and span 0.12 eV (3% of ωB97M-V's).", "of_which_eV": {"zero-point": -0.45, "spin–orbit": 0.0}}, {"dissociative attachment": "e⁻ + NEtMe2 → (CH3)2NCHCH3 + H⁻", "eV": {"ωB97M-V": 3.08, "PBE0-D3(BJ)": 3.09, "r²SCAN-D4": 2.96, "B2GP-PLYP-D3(BJ)": 3.27, "CCSD(T)": 3.18}, "agreement": "They agree on its sign, and span 0.31 eV (10% of ωB97M-V's).", "of_which_eV": {"zero-point": -0.38, "spin–orbit": 0.0}}, {"ion pair": "e⁻ + NEtMe2 → (CH3)2NCHCH3⁺ + H⁻ + e⁻", "eV": {"ωB97M-V": 8.17, "PBE0-D3(BJ)": 8.27, "r²SCAN-D4": 8.19, "B2GP-PLYP-D3(BJ)": 8.33, "CCSD(T)": 8.26}, "agreement": "They agree on its sign, and span 0.16 eV (2% of ωB97M-V's).", "of_which_eV": {"zero-point": -0.28, "spin–orbit": 0.0}}]}, {"parts": [{"species": "NEtMe", "name": "ethylmethylaminyl radical", "spins": {"NEtMe": "doublet", "NEtMe⁺": "singlet", "NEtMe⁻": "singlet"}, "in_ωB97M-V_eV": {"adiabatic ionisation energy, to NEtMe⁺ (rearranged)": 5.19, "adiabatic electron affinity": 0.57}, "notes": ["NEtMe⁺ has 1 stretched or broken C–H bond (1.97 Å) and 1 new N–H contact at a bonding distance (1.02 Å).", "In the search's def2-SVP, the lowest form with the neutral's bonds is a triplet 3.6 eV higher, which may not be a minimum."]}, {"species": "CH3", "name": "methyl radical", "spins": {"CH3": "doublet", "CH3⁺": "singlet", "CH3⁻": "singlet"}, "in_ωB97M-V_eV": {"adiabatic ionisation energy": 9.74, "adiabatic electron affinity": 0.05}}], "thresholds": [{"bond dissociation energy at 0 K": "NEtMe2 → NEtMe + CH3", "eV": {"ωB97M-V": 3.24, "PBE0-D3(BJ)": 3.11, "r²SCAN-D4": 2.84, "B2GP-PLYP-D3(BJ)": 3.15, "CCSD(T)": 3.26}, "agreement": "They agree on its sign, and span 0.42 eV (13% of ωB97M-V's).", "of_which_eV": {"zero-point": -0.36, "spin–orbit": 0.0}}, {"dissociative ionisation": "e⁻ + NEtMe2 → NEtMe⁺ (rearranged) + CH3 + 2 e⁻", "eV": {"ωB97M-V": 8.43, "PBE0-D3(BJ)": 8.39, "r²SCAN-D4": 8.21, "B2GP-PLYP-D3(BJ)": 8.32, "CCSD(T)": 8.48}, "agreement": "They agree on its sign, and span 0.27 eV (3% of ωB97M-V's).", "of_which_eV": {"zero-point": -0.23, "spin–orbit": 0.0}, "dissociation_energy_of_NEtMe2⁺_into_these_in_ωB97M-V_eV": 0.83}, {"dissociative ionisation": "e⁻ + NEtMe2 → NEtMe + CH3⁺ + 2 e⁻", "eV": {"ωB97M-V": 12.97, "PBE0-D3(BJ)": 13.1, "r²SCAN-D4": 13.0, "B2GP-PLYP-D3(BJ)": 12.93, "CCSD(T)": 13.07}, "agreement": "They agree on its sign, and span 0.17 eV (1% of ωB97M-V's).", "of_which_eV": {"zero-point": -0.32, "spin–orbit": 0.0}, "dissociation_energy_of_NEtMe2⁺_into_these_in_ωB97M-V_eV": 5.37}, {"dissociative attachment": "e⁻ + NEtMe2 → NEtMe⁻ + CH3", "eV": {"ωB97M-V": 2.67, "PBE0-D3(BJ)": 2.62, "r²SCAN-D4": 2.34, "B2GP-PLYP-D3(BJ)": 2.58, "CCSD(T)": 2.63}, "agreement": "They agree on its sign, and span 0.33 eV (12% of ωB97M-V's).", "of_which_eV": {"zero-point": -0.44, "spin–orbit": 0.0}}, {"dissociative attachment": "e⁻ + NEtMe2 → NEtMe + CH3⁻", "eV": {"ωB97M-V": 3.18, "PBE0-D3(BJ)": 3.19, "r²SCAN-D4": 2.97, "B2GP-PLYP-D3(BJ)": 3.2, "CCSD(T)": 3.21}, "agreement": "They agree on its sign, and span 0.24 eV (8% of ωB97M-V's).", "of_which_eV": {"zero-point": -0.39, "spin–orbit": 0.0}}, {"ion pair": "e⁻ + NEtMe2 → NEtMe⁺ (rearranged) + CH3⁻ + e⁻", "eV": {"ωB97M-V": 8.37, "PBE0-D3(BJ)": 8.46, "r²SCAN-D4": 8.34, "B2GP-PLYP-D3(BJ)": 8.37, "CCSD(T)": 8.43}, "agreement": "They agree on its sign, and span 0.12 eV (1% of ωB97M-V's).", "of_which_eV": {"zero-point": -0.26, "spin–orbit": 0.0}}]}, {"parts": [{"species": "CH3N(CH2)CH2CH3", "spins": {"CH3N(CH2)CH2CH3": "doublet", "CH3N(CH2)CH2CH3⁺": "singlet", "CH3N(CH2)CH2CH3⁻": "singlet"}, "in_ωB97M-V_eV": {"adiabatic ionisation energy": 5.39, "adiabatic electron affinity": -0.33}}, {"species": "H", "name": "hydrogen atom", "spins": {"H": "doublet", "H⁺": "singlet", "H⁻": "singlet"}, "in_ωB97M-V_eV": {"adiabatic ionisation energy": 13.45, "adiabatic electron affinity": 0.76}}], "thresholds": [{"bond dissociation energy at 0 K": "NEtMe2 → CH3N(CH2)CH2CH3 + H", "eV": {"ωB97M-V": 3.87, "PBE0-D3(BJ)": 3.73, "r²SCAN-D4": 3.69, "B2GP-PLYP-D3(BJ)": 3.81, "CCSD(T)": 3.92}, "agreement": "They agree on its sign, and span 0.23 eV (6% of ωB97M-V's).", "of_which_eV": {"zero-point": -0.37, "spin–orbit": 0.0}}, {"dissociative ionisation": "e⁻ + NEtMe2 → CH3N(CH2)CH2CH3⁺ + H + 2 e⁻", "eV": {"ωB97M-V": 9.26, "PBE0-D3(BJ)": 9.21, "r²SCAN-D4": 9.22, "B2GP-PLYP-D3(BJ)": 9.16, "CCSD(T)": 9.26}, "agreement": "They agree on its sign, and span 0.10 eV (1% of ωB97M-V's).", "of_which_eV": {"zero-point": -0.26, "spin–orbit": 0.0}, "dissociation_energy_of_NEtMe2⁺_into_these_in_ωB97M-V_eV": 1.66}, {"dissociative ionisation": "e⁻ + NEtMe2 → CH3N(CH2)CH2CH3 + H⁺ + 2 e⁻", "eV": {"ωB97M-V": 17.32, "PBE0-D3(BJ)": 17.36, "r²SCAN-D4": 17.3, "B2GP-PLYP-D3(BJ)": 17.38, "CCSD(T)": 17.53}, "agreement": "They agree on its sign, and span 0.23 eV (1% of ωB97M-V's).", "of_which_eV": {"zero-point": -0.37, "spin–orbit": 0.0}, "dissociation_energy_of_NEtMe2⁺_into_these_in_ωB97M-V_eV": 9.72}, {"dissociative attachment": "e⁻ + NEtMe2 → CH3N(CH2)CH2CH3⁻ + H", "eV": {"ωB97M-V": 4.2, "PBE0-D3(BJ)": 4.18, "r²SCAN-D4": 4.1, "B2GP-PLYP-D3(BJ)": 4.18, "CCSD(T)": 4.14}, "agreement": "They agree on its sign, and span 0.10 eV (2% of ωB97M-V's).", "of_which_eV": {"zero-point": -0.45, "spin–orbit": 0.0}}, {"dissociative attachment": "e⁻ + NEtMe2 → CH3N(CH2)CH2CH3 + H⁻", "eV": {"ωB97M-V": 3.11, "PBE0-D3(BJ)": 3.14, "r²SCAN-D4": 3.02, "B2GP-PLYP-D3(BJ)": 3.3, "CCSD(T)": 3.2}, "agreement": "They agree on its sign, and span 0.28 eV (9% of ωB97M-V's).", "of_which_eV": {"zero-point": -0.37, "spin–orbit": 0.0}}, {"ion pair": "e⁻ + NEtMe2 → CH3N(CH2)CH2CH3⁺ + H⁻ + e⁻", "eV": {"ωB97M-V": 8.49, "PBE0-D3(BJ)": 8.63, "r²SCAN-D4": 8.54, "B2GP-PLYP-D3(BJ)": 8.65, "CCSD(T)": 8.54}, "agreement": "They agree on its sign, and span 0.16 eV (2% of ωB97M-V's).", "of_which_eV": {"zero-point": -0.26, "spin–orbit": 0.0}}]}], "notes": ["In ωB97M-V the lowest dissociative ionisation here is e⁻ + NEtMe2 → NEtMe⁺ (rearranged) + CH3 + 2 e⁻, at 8.43 eV. It's the lowest in the other methods too.", "Of the thresholds given, the lowest whose ion keeps its own bonds is e⁻ + NEtMe2 → CH2NMe2⁺ + CH3 + 2 e⁻, at 8.91 eV.", "In ωB97M-V the lowest dissociative attachment here is e⁻ + NEtMe2 → NEtMe⁻ + CH3, at 2.67 eV. It's the lowest in the other methods too."]}, "structures": [{"species": "NEtMe2", "spin": "singlet", "in_ωB97X-D3(BJ)": {"parts": [{"part": "CH3", "count": 1, "distances_Å": {"C–H": [1.101, 1.101, 1.101]}, "Hirshfeld_charge_e": 0.01}, {"part": "CH2", "count": 1, "distances_Å": {"C–C": 1.524, "C–H": [1.102, 1.115]}, "Hirshfeld_charge_e": 0.04}, {"part": "N", "count": 1, "distances_Å": {"C–N": [1.453, 1.453, 1.46]}, "Hirshfeld_charge_e": -0.16}, {"part": "CH3", "count": 2, "distances_Å": {"C–H": [1.099, 1.101, 1.113]}, "Hirshfeld_charge_e": 0.05}], "zero_point_energy_eV": 4.077, "atoms_Å": "C 0.000 0.000 0.000; C -0.753 -0.527 -1.216; N -2.005 0.176 -1.478; C -2.988 -0.024 -0.426; C -2.552 -0.206 -2.768; H -0.526 -0.212 0.943; H 0.992 -0.474 0.066; H 0.140 1.089 -0.078; H -0.929 -1.623 -1.105; H -0.118 -0.404 -2.109; H -3.258 -1.096 -0.292; H -3.907 0.530 -0.671; H -2.615 0.360 0.534; H -1.821 0.008 -3.564; H -2.815 -1.286 -2.823; H -3.463 0.377 -2.977"}}, {"species": "NEtMe2⁺", "spin": "doublet", "⟨S²⟩_in_ωB97M-V": 0.75, "starts_relaxed": {"by the learned potential": 50, "by DFT": 3}, "in_ωB97X-D3(BJ)": {"parts": [{"part": "CH3", "count": 1, "distances_Å": {"C–H": [1.099, 1.1, 1.1]}, "Hirshfeld_charge_e": 0.13, "Hirshfeld_spin": 0.06}, {"part": "CH2", "count": 1, "distances_Å": {"C–C": 1.537, "C–H": [1.099, 1.102]}, "Hirshfeld_charge_e": 0.19, "Hirshfeld_spin": 0.06}, {"part": "N", "count": 1, "distances_Å": {"C–N": [1.444, 1.444, 1.454]}, "Hirshfeld_charge_e": 0.1, "Hirshfeld_spin": 0.65}, {"part": "CH3", "count": 2, "distances_Å": {"C–H": [1.096, 1.102, 1.106]}, "Hirshfeld_charge_e": 0.29, "Hirshfeld_spin": 0.12}], "zero_point_energy_eV": 4.047, "atoms_Å": "C 0.000 0.000 0.000; C -1.270 -0.091 -0.859; N -2.451 0.131 -0.041; C -3.242 -0.997 0.392; C -2.804 1.463 0.391; H -0.003 -0.760 0.795; H 0.868 -0.182 -0.649; H 0.112 0.996 0.451; H -1.263 0.680 -1.646; H -1.364 -1.082 -1.325; H -3.956 -0.695 1.167; H -3.787 -1.396 -0.484; H -2.572 -1.789 0.762; H -2.151 2.206 -0.080; H -3.859 1.654 0.130; H -2.717 1.517 1.491"}}], "run_times": ["ωB97X-D3(BJ) relaxations of a neutral species, with its vibrations, and its single points in four functionals and with spin–orbit coupling, and its ions at that structure, its Hartree–Fock orbitals and its dipole in small fields, in PySCF, 9 runs (1 to 16 atoms): 6 to 809 s each on 4 vCPUs (AMD EPYC, Intel Xeon).", "CCSD(T) in a quadruple-zeta basis, in PySCF, 19 runs (12 to 16 atoms): 51 to 1,264 s each on 8 vCPUs (AMD EPYC, Intel Xeon).", "search over the ions' shapes, conformers and spins, with the learned potential OrbMol-v2, 8 runs (4 to 16 atoms): 24 to 180 s each on 4 vCPUs (AMD EPYC).", "ωB97X-D3(BJ) relaxations of a cation, with its vibrations, and its single points in four functionals and with spin–orbit coupling, in PySCF, 9 runs (1 to 16 atoms): 4 to 673 s each on 4 vCPUs (AMD EPYC, Intel Xeon).", "ωB97X-D3(BJ) relaxations of an anion, in PySCF (16 atoms): 121 s on 4 vCPUs (AMD EPYC).", "search over shapes, conformers and spins, with the learned potential OrbMol-v2, 3 runs (12 to 15 atoms): 23 to 43 s each on 4 vCPUs (AMD EPYC).", "ωB97X-D3(BJ) relaxations of an anion, with its vibrations, and its single points in four functionals and with spin–orbit coupling, in PySCF, 8 runs (1 to 15 atoms): 4 to 595 s each on 4 vCPUs (AMD EPYC, Intel Xeon).", "CCSD(T) in a quadruple-zeta basis, in PySCF, 12 runs (1 to 9 atoms): 4 to 250 s each on 4 vCPUs (AMD EPYC, Intel Xeon)."]}